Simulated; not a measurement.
{"formula": "La3Rh4Si2", "space_group": "C2/m", "property": "electric field gradients and quadrupole couplings", "method": {"name": "r²SCAN", "program": "dft", "known_error": "In our tests on 74 crystals, 83 quadrupole couplings of various elements lay typically 10% from the measured ones, and within 25% four times in five, though small ones can be far off."}, "notes": ["The gradients are for atoms at rest. Vzz is the tensor's principal value of largest size. A coupling is the size of eQVzz/h, for the isotope's tabulated quadrupole moment Q (Stone, IAEA, INDC(NDS)-0833, 2021). A site's number counts its element's sites in the structure's order."], "caution": "Some of these results are doubtful; see the notes after them.", "structure": {"cell": {"a": 11.221, "b": 4.168, "c": 8.778, "beta": 111.87}, "sites": [["La", "2a", 0, 0, 0], ["La", "4i", 0.3704, 0, 0.3064], ["Rh", "4i", 0.1549, 0, 0.4338], ["Rh", "4i", 0.2853, 0, 0.9251], ["Si", "4i", 0.3449, 0, 0.6907]], "relaxed_in": "r²SCAN", "starting_structure": "a calculated one from the Alexandria database"}, "values": {"sites": {"La1": {"Vzz_1e21_V_per_m2": -9.69, "asymmetry": 0.9, "Vzz_axis": "at 54° to its shortest bond (to Rh)", "isotope": "139La", "quadrupole_coupling_size_MHz": 48.3, "highest_NQR_line_MHz": 9.45}, "La2": {"Vzz_1e21_V_per_m2": -11.7, "asymmetry": 0.7, "Vzz_axis": "towards a neighbouring Si", "isotope": "139La", "quadrupole_coupling_size_MHz": 58.1, "highest_NQR_line_MHz": 11.8}, "Rh1": {"Vzz_1e21_V_per_m2": 10.9, "asymmetry": 0.05}, "Rh2": {"Vzz_1e21_V_per_m2": 10.4, "asymmetry": 0.92}, "Si": {"Vzz_1e21_V_per_m2": 2.65, "asymmetry": 0.24}}}, "ground_state": {"method": "r²SCAN", "program": "dft", "energy_above_hull_meV_per_atom": 68, "magnetic_order": "none"}, "notes_on_the_results": {"notes": ["At Rh1, Rh2 and Si, a coarser mesh of k-points may change the gradient by up to a quarter, or by 0.04 × 10²¹ V/m² where it is small.", "Where the asymmetry is near 1, Vzz's sign and axis say little."]}, "run_times": {"this_property": ["r²SCAN single point with electric field gradients, 2 runs (9 atoms): 18 s (972 k-points) and 40 s (2,304 k-points) on 16 vCPUs (AMD EPYC)."]}}